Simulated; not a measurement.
{"formula": "Y2MnGaC", "space_group": "P4/mmm", "property": "magnetic ground state among collinear orders", "method": {"name": "r²SCAN", "program": "dft", "known_error": "On metals of V to Ni other than oxides and halides in our tests, it told rightly whether a magnet has a net moment or is an antiferromagnet in 82 of 96, made strong magnets' net moments 14% too large on average, and gave moments to 13 of 22 that have no magnetic order. Its competing phases and elements may have used any of our builds. Put on one zero, their energies agreed within 0.13 meV per atom in nine of ten, but about one magnetic run in fifty ended in another state."}, "notes": ["The moments are spins alone, and a site's is that within a sphere whose radius is about 0.4 of its atom's shortest bond.", "Plain r²SCAN's moments in the antiferromagnetic metals that we tested were about right where the measured ones are large, but 1 to 2 μB too high where those are about 2 μB or less. Plain r²SCAN also gives moments, small or large, to many metals that have no magnetic order."], "caution": "Some of these results are doubtful; see the notes after them.", "values": {"magnetic_order": "antiferromagnetic", "kind_of_order_is_decided_in_this_method": true, "net_moment_μB_per_formula_unit": 0.0, "site_moments_μB": {"Mn": [3.06, -3.06], "Ga": [0.05, -0.05]}, "list_of_orders": [{"order": "the ground state's order (spins opposed in all of the Mn–Mn pairs at 4.01 Å, none at 4.92 Å and none at 6.96 Å)", "energy_meV_per_magnetic_atom": -282}, {"order": "spins opposed in all of the Mn–Mn pairs at 4.01 Å, 1/4 at 4.92 Å and half at 6.96 Å", "energy_meV_per_magnetic_atom": -274}, {"order": "spins opposed in all of the Mn–Mn pairs at 4.01 Å, half at 4.92 Å and all at 6.96 Å", "energy_meV_per_magnetic_atom": -260}, {"order": "spins opposed in all of the Mn–Mn pairs at 4.01 Å, half at 4.92 Å and half at 6.96 Å", "energy_meV_per_magnetic_atom": -258}, {"order": "parallel spins", "energy_meV_per_magnetic_atom": 0}]}, "structure": {"cell": {"a": 4.925, "c": 3.946}, "sites": [["Y", "2e", 0, 0.5, 0.5], ["Mn", "1a", 0, 0, 0], ["Ga", "1c", 0.5, 0.5, 0], ["C", "1b", 0, 0, 0.5]], "relaxed_in": "r²SCAN", "starting_structure": "a calculated one from the Alexandria database"}, "ground_state": {"method": "r²SCAN", "program": "dft", "energy_above_hull_meV_per_atom": 0}, "notes_on_the_results": {"notes": ["By their coarse meshes of k-points, the list's energies can be several meV off.", "Spins are opposed in all of the Mn–Mn pairs at 3.95 Å and in none at 4.93 Å. The spins form alternating (001) layers, 3.9 Å apart.", "This is the lowest state found from eight collinear starts. The list's distances and energies, per Mn, are from rougher runs with fewer k-points, on the structure relaxed from parallel spins. With the two compared states relaxed and with the full k-points, this state lies 305 meV per Mn below parallel spins. The list leaves out further states, from −209 up."]}}